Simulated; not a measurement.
{"formula": "CaMg2N2", "space_group": "P-3m1", "property": "band gap under pressure", "method": {"name": "r²SCAN, from cells of slightly less and more volume with the shape and atoms relaxed, at 0 K", "program": "dft", "known_error": "In our tests of r²SCAN on nine mostly stiff crystals without moments, the gap's dE/d ln V was on average 1.0 eV from the measured one and its dE/dP 7 meV per GPa, though a soft crystal's error per GPa can be many times that."}, "notes": ["The remaining notes are on the crystal's structure and ground state.", "The gap in r²SCAN is typically 20 to 30% too narrow, by our tests."], "values": {"gap_slope_with_pressure_meV_per_GPa": 59.9, "gap_slope_with_log_volume_eV": -6.6, "least_direct_gap_slope_with_log_volume_eV": -6.6, "hydrostatic_bulk_modulus_GPa": 110}, "structure": {"cell": {"a": 3.53, "c": 6.055}, "sites": [["Ca", "1a", 0, 0, 0], ["Mg", "2d", "1/3", "2/3", 0.3598], ["N", "2d", "1/3", "2/3", 0.733]], "relaxed_in": "r²SCAN", "starting_structure": "a calculated one from the Materials Project"}, "ground_state": {"method": "r²SCAN", "program": "dft", "energy_above_hull_meV_per_atom": 0, "band_gap_eV": 2.77, "magnetic_order": "none"}, "notes_on_the_results": {"notes": ["With 2% less and more volume (steps of 0.02 in ln V), and the shape and atoms relaxed, the pressure changes by +2.29 and −2.12 GPa, which is a bulk modulus of 110 GPa. Each 1% of volume changes a by 0.29% and c by 0.41%.", "The r²SCAN gap changes by +133 meV when squeezed and by −131 meV when stretched, so dE/d ln V is −6.60 eV and dE/dP is 59.9 meV per GPa.", "The gap stays direct, so the least direct gap has nearly the same slope."]}, "run_times": {"this_property": ["r²SCAN relaxation in a fixed cell, 5 runs (5 atoms, 648 k-points): from 3 s (1 step) to 22 s (4 steps) on 4 vCPUs, summing to 66 s.", "r²SCAN single point with band energies, 3 runs (5 atoms, 196 k-points, bands at 63 k-points): 4 s each on 4 vCPUs, summing to 12 s.", "Together these used 5.2 vCPU-minutes."]}}